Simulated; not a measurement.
{"title": "Selective deposition: the packing of a layer of MeSO₃H [methanesulfonic acid] on amorphous HfO₂ with 6.7 OH per nm²", "series": [{"series": "Selective deposition: a layer of MeSO₃H [methanesulfonic acid] on each surface", "what_changes": "the surface"}, {"series": "Selective deposition: a layer of each inhibitor on amorphous HfO₂ with 6.7 OH per nm²", "what_changes": "the inhibitor"}], "layer": "a layer of CH₃SO₃ from MeSO₃H, held by O–Hf bonds, in place of some of the face's OH", "equation": "MeSO₃H + OH* → CH₃SO₃* + H₂O", "notation": "A star marks what is bound to the surface.", "method": {"slab": "The slab was cut from a glass that the learned potential PET-MAD-S 1.6 quenched from the melt, and that r²SCAN+rVV10 relaxed to zero stress. Its lower part is held, and carries three split water molecules. That potential placed the water, and annealed the slab, and r²SCAN+rVV10 then chose among several forms. For this record DFT relaxed all but the 49 held atoms of the slab's 105 (Hf₂₈H₁₄O₆₃), in a periodic cell of 11.05 by 10.82 Å at 92° (1.19 nm²) that is 30 Å high.", "dft": "Plane-wave PAW DFT, with a cutoff of 540 eV (around which the plane waves fade out), the Γ point alone, Gaussian smearing of 0.01 eV and a dipole correction. Each gas is one molecule in a box, at the same cutoff. Structures were converged on r²SCAN+rVV10's own forces, nearly always to 0.04 eV/Å, and to 0.1 unless a doubt says otherwise, by our optimiser, in which a learned potential only chooses the next point. Each energy is then a single point with a search for lower electronic states, magnetic ones included. The values in HSE06-D3(BJ), optB88-vdW, rev-vdW-DF2 and ωB97M-V are such single points on r²SCAN+rVV10's structures, and not those methods' own minima or saddles.", "form": "Its form is the product of a first reaction on the clean face: condensation of its O–H with the face's O–H group. Our rule on r²SCAN+rVV10's rates picked it as the likeliest to last, of the forms that were calculated.", "search": "Molecules were added one at a time, from 441 starts in all, which the potential PET-MAD (PET-MAD-S 1.6, learned from r²SCAN without spin), with D3(BJ) added, relaxed and ranked. In that search each took the lowest site that was left, and the earlier ones kept theirs, though DFT may have preferred other sites at each coverage. The best were also annealed from 450 K with a second learned potential. At each listed coverage DFT took a few steps from the best few of each search, and relaxed the lowest. A lower packing may exist."}, "known_errors": ["This method's transition states missed our check against measurements: r²SCAN+rVV10 put 18 of 19, mostly of small molecules on silicon and metals, lower against the gas than experiments do, and was off by 0.38 eV on average (76% of their mean size, or 3.7 decades in a rate at 250 °C), and rev-vdW-DF2 by 0.30 eV (59%). A second check judged r²SCAN+rVV10's mean errors by pass marks that we fixed beforehand. Its measurements are mostly of small molecules, and its desorptions mostly of weakly bound ones, near 200 K. The 55 free-energy barriers to desorption from metals were 22% off, mostly too high, which passes, but is no better than guessing one value for all (rev-vdW-DF2 was 30% off, mostly too low, and misses). Without Au and Ag r²SCAN+rVV10's error is 32%, which would miss. The 31 on bare oxides and graphite were 18% off, which passes (rev-vdW-DF2 was 29% off, and misses). The 20 prefactors of desorption were 1.5 decades off, mostly too high, which only just passes, but is no better than guessing one value for all. The 16 free-energy barriers to a first reaction on metals were 26% off, mostly too low, which misses (rev-vdW-DF2 was 26% off, mostly too low, and misses). The 14 free-energy barriers to a layer's decomposition on metals were 51% off, mostly too high, which misses, and is no better than guessing one value for all (rev-vdW-DF2 was 50% off, and misses). The worst was four times too high, in a perfect layer that left its fragments no free site, and 3 more layers gave no value. The 10 chances that a precursor reacts at a collision were 4.2 decades off, too high in 8, which misses, and is no better than guessing one value for all (rev-vdW-DF2 was 4.0 decades off, too high in 8, and misses). About half of those references are our estimates from the dose that saturates a face, whereas the calculation is for its best site. The 12 chances that H₂ or CH₄ reacts at a collision with a metal were 1.6 decades off, too high in 12, which passes (rev-vdW-DF2 was 1.0 decades off, too high in 10, and passes). The 43 full layers' densities were 27% off, which misses. On metals the outcome was right for 42 of 43 molecules that react on heating, and 18 of 27 that leave whole, which misses. Another 5 of its slowest cases hadn't ended. No rate was checked for a precursor of Mo, Ru or Hf, on a native oxide, or for any precursor on a layer.", "Of 30 random early layers that were searched again, twice as hard and from another seed, 28 (nine on conductors) were compared in r²SCAN+rVV10, as the other two had since been given another form. The full layer's count changed in 10 (36%), by one molecule in seven and by two in three, so its density is rough. At the same coverage the mean energy of adding moved by 0.05 eV on average (4% of its mean size), either way. The first molecule's moved by over 0.1 eV in five, and by 0.69 eV (32%) at most.", "This is one patch of 1.2 nm² of one glass, whose sites differ from each other and from other patches'.", "Every molecule takes one form, that of the first on the clean face, and counts only if it lies about as close to the face as that. Later reactions, such as further bonds to the face or cross-links, are left out, as are the barriers to adding each molecule. The cell holds a whole number of molecules, so the density comes in steps of 0.84 per nm². A real layer has disorder and gaps that so small a cell can't show.", "Energies are electronic ones, extrapolated to no smearing, with no zero-point, thermal or entropy terms and no spin–orbit coupling. They hold for this slab and coverage, and the slab's size wasn't varied for this case.", "These are calculated steps on ideal slabs, and no forecast of whether or where a film grows, even where the methods agree. A rule that we built on such steps called 22 of 50 published cases of selective deposition rightly (44%), where always saying “no selectivity” gets 25."], "coverages": {"about": "An energy of adding is the equation's, for each molecule that was added since the row before, and is negative where that is favourable. Heights are those of each molecule's top atom above the clean face's four highest heavy atoms. The hidden share and the widest opening (a circle's diameter) are of the molecules' van der Waals spheres, seen from straight above. The spacing is the mean distance to the nearest molecule's foot. Charges are Bader's, for each molecule's largest fragment. All but the energies are r²SCAN+rVV10's.", "in_order": [{"molecules": 0, "per_nm2": 0.0, "protons_on_the_face": {"O–H": 8}, "dipole_e_Å": 0.45, "levels_from_the_vacuum_eV": {"highest_filled": -5.68, "lowest_empty": -1.4}}, {"molecules": 1, "per_nm2": 0.8, "energy_of_adding_eV": {"r²SCAN+rVV10": -1.36, "rev-vdW-DF2": -1.18, "optB88-vdW": -1.28, "HSE06-D3(BJ)": -1.43, "ωB97M-V": -1.43}, "bonds_to_the_face": {"O–Hf": {"for_each_molecule": 2.0, "mean_Å": 2.26}}, "hydrogen_bonds": {"the face's O–H to its O": {"for_each_molecule": 1.0, "mean_Å": 1.93}}, "heights_Å": [3.1], "spacing_Å": 10.8, "hidden_share": 0.19, "widest_opening_Å": 10.0, "charge_e": -0.79, "protons_on_the_face": {"O–H": 7}, "dipole_e_Å": 0.61, "levels_from_the_vacuum_eV": {"highest_filled": -5.42, "lowest_empty": -1.14}}, {"molecules": 2, "per_nm2": 1.7, "bonds_to_the_face": {"O–Hf": {"for_each_molecule": 2.5, "mean_Å": 2.35}}, "heights_Å": [1.8, 2.6], "spacing_Å": 5.4, "hidden_share": 0.36, "widest_opening_Å": 6.1, "charge_e": -0.81, "protons_on_the_face": {"O–H": 6}, "dipole_e_Å": 0.77, "levels_from_the_vacuum_eV": {"highest_filled": -5.19, "lowest_empty": -0.97}}, {"molecules": 3, "per_nm2": 2.5, "bonds_to_the_face": {"O–Hf": {"for_each_molecule": 2.3, "mean_Å": 2.3}}, "heights_Å": [1.8, 3.1, 3.4], "spacing_Å": 4.7, "hidden_share": 0.53, "widest_opening_Å": 6.5, "charge_e": -0.79, "protons_on_the_face": {"O–H": 5}, "dipole_e_Å": 0.59, "levels_from_the_vacuum_eV": {"highest_filled": -5.44, "lowest_empty": -1.22}}, {"molecules": 4, "per_nm2": 3.3, "bonds_to_the_face": {"O–Hf": {"for_each_molecule": 2.2, "mean_Å": 2.3}}, "hydrogen_bonds": {"the face's O–H to its O": {"for_each_molecule": 0.2, "mean_Å": 2.07}}, "heights_Å": [1.8, 1.9, 3.0, 3.4], "spacing_Å": 4.4, "hidden_share": 0.7, "widest_opening_Å": 3.2, "charge_e": -0.79, "protons_on_the_face": {"O–H": 4}, "dipole_e_Å": 0.7, "levels_from_the_vacuum_eV": {"highest_filled": -5.48, "lowest_empty": -1.02}}, {"molecules": 5, "per_nm2": 4.2, "is": "the full layer", "bonds_to_the_face": {"O–Hf": {"for_each_molecule": 2.4, "mean_Å": 2.3}, "S–Hf": {"for_each_molecule": 0.2, "mean_Å": 3.12}}, "hydrogen_bonds": {"the face's O–H to its O": {"for_each_molecule": 0.2, "mean_Å": 1.81}}, "heights_Å": [1.7, 1.9, 3.1, 3.3, 3.5], "spacing_Å": 3.9, "hidden_share": 0.82, "widest_opening_Å": 2.7, "charge_e": -0.78, "protons_on_the_face": {"O–H": 3}, "dipole_e_Å": 0.61, "levels_from_the_vacuum_eV": {"highest_filled": -5.41, "lowest_empty": -1.1}}, {"molecules": 6, "per_nm2": 5.0, "is": "one more than the full layer", "bonds_to_the_face": {"O–Hf": {"for_each_molecule": 2.5, "mean_Å": 2.31}}, "hydrogen_bonds": {"the face's O–H to its O": {"for_each_molecule": 0.2, "mean_Å": 1.84}}, "heights_Å": [1.4, 1.8, 2.5, 2.7, 3.3, 3.3], "spacing_Å": 3.9, "hidden_share": 0.93, "widest_opening_Å": 1.1, "charge_e": -0.77, "protons_on_the_face": {"O–H": 2}, "dipole_e_Å": 0.75, "levels_from_the_vacuum_eV": {"highest_filled": -5.34, "lowest_empty": -1.02}}]}, "full_layer": {"criterion": "By our own criterion the layer is full once further molecules would each gain over 1.2 eV less than the first, on average. That includes 0.2 eV, as its first molecule lies deeper than in the separate calculation on the clean face. The rest is, roughly and within bounds of our own, how much more weakly a molecule could bind and still be taken up and stay at 200 °C.", "molecules": 5, "per_nm2": 4.2, "count_by_each_method_among_the_listed_coverages": {"r²SCAN+rVV10": 5, "rev-vdW-DF2": 5, "optB88-vdW": 5, "HSE06-D3(BJ)": 5, "ωB97M-V": 5}}, "values": [{"quantity": "the energy of adding the first molecule", "eV": {"r²SCAN+rVV10": -1.36, "rev-vdW-DF2": -1.18, "optB88-vdW": -1.28, "HSE06-D3(BJ)": -1.43, "ωB97M-V": -1.43}, "agreement": "The slab's 5 methods with dispersion agree on the sign, and span 0.25 eV, or 18% of r²SCAN+rVV10's value."}, {"quantity": "the mean energy of adding a molecule, up to the full layer", "eV": {"r²SCAN+rVV10": -0.99, "rev-vdW-DF2": -0.82, "optB88-vdW": -0.96, "HSE06-D3(BJ)": -1.09, "ωB97M-V": -1.12}, "agreement": "The slab's 5 methods with dispersion agree on the sign, and span 0.30 eV, or 30% of r²SCAN+rVV10's value."}], "structure": {"about": "The full layer as r²SCAN+rVV10 relaxed it, in Å, without the hydrogens on carbon. The vacuum lies along +z.", "cell_in_the_plane": [[11.05, 0.0], [-0.3, 10.82]], "molecules": ["C 6.94 7.49 19.96; S 7.06 6.30 18.67; O 8.12 5.39 18.99; O 5.72 5.67 18.60; O 7.31 7.11 17.45", "C 6.03 2.16 20.23; S 4.41 2.01 19.55; O 4.56 1.08 18.40; O 3.53 1.49 20.55; O 4.05 3.36 19.08", "C 9.95 2.67 18.91; S 9.81 2.58 17.16; O 8.76 1.55 16.97; O 9.42 3.89 16.65; O 11.11 2.15 16.62", "C 2.23 9.18 18.79; S 3.52 9.00 17.62; O 3.38 7.74 16.88; O 3.31 10.14 16.65; O 4.79 9.08 18.30", "C 0.96 5.57 20.07; S 1.70 5.45 18.47; O 1.49 4.09 18.00; O 1.10 6.53 17.68; O 3.15 5.70 18.66"], "atoms_of_the_face_that_they_are_bonded_to": "Hf 4.40 4.56 17.20; Hf 10.16 5.07 14.58; Hf 2.26 10.10 14.65; Hf 7.46 6.64 15.33; Hf 7.97 0.21 15.24; Hf 5.03 1.34 16.27; Hf 1.77 3.29 15.37; Hf 1.83 6.85 15.49"}, "run_times": ["search for a layer's packing with the learned potential PET-MAD and D3(BJ), 9 runs (113 to 177 atoms): 2 to 775 s each on 32 vCPUs (AMD EPYC, Intel Xeon).", "r²SCAN+rVV10 relaxation, with the learned potential PET-MAD choosing the steps, 3 runs (105 to 129 atoms): 19 to 526 s each on 16 vCPUs (AMD EPYC).", "r²SCAN+rVV10 single point, with a search for lower electronic states, 11 runs (105 to 153 atoms): 115 to 270 s each on 16 vCPUs (AMD EPYC, Intel Xeon).", "anneals by molecular dynamics, and relaxations with a learned potential, and not DFT, 8 runs (111 to 153 atoms): 35 to 156 s each on one shared H100.", "r²SCAN+rVV10 start of a relaxation, with the learned potential PET-MAD choosing the steps, 40 runs (111 to 153 atoms): 54 to 226 s each on 16 vCPUs (AMD EPYC, Intel Xeon).", "r²SCAN+rVV10 relaxation of a molecule in the DFT code, with the learned potential PET-MAD choosing the steps, 2 runs (3 to 9 atoms): 29 to 33 s each on 8 vCPUs (AMD EPYC, Intel Xeon).", "r²SCAN+rVV10 single point of a molecule in the DFT code, with a search for lower electronic states, 2 runs (3 to 9 atoms): 27 to 40 s each on 8 vCPUs (AMD EPYC).", "search for a layer's weakest molecule with the learned potential PET-MAD and D3(BJ) (145 atoms): 99 s on 16 vCPUs (Intel Xeon).", "rev-vdW-DF2 single point, with a search for lower electronic states, 7 runs (105 to 141 atoms): 43 to 99 s each on 16 vCPUs (AMD EPYC).", "optB88-vdW single point, with a search for lower electronic states, 7 runs (105 to 141 atoms): 46 to 86 s each on 16 vCPUs (AMD EPYC).", "HSE06-D3(BJ) single point, with a search for lower electronic states, 3 runs (105 to 117 atoms): 21 to 24 s each on one H200.", "ωB97M-V single point, with a search for lower electronic states, 5 runs (105 to 135 atoms): 39 to 45 s each on one H200.", "ωB97M-V single point, with a search for lower electronic states, 2 runs (117 to 141 atoms): 45 to 48 s each on one H100.", "HSE06-D3(BJ) single point, with a search for lower electronic states, 4 runs (123 to 141 atoms): 23 to 24 s each on one H100.", "rev-vdW-DF2 single point of a molecule in the DFT code, with a search for lower electronic states, 2 runs (3 to 9 atoms): 16 to 30 s each on 8 vCPUs (AMD EPYC).", "optB88-vdW single point of a molecule in the DFT code, with a search for lower electronic states, 2 runs (3 to 9 atoms): 15 to 35 s each on 8 vCPUs (AMD EPYC).", "HSE06-D3(BJ) single point of a molecule in the DFT code, with a search for lower electronic states, 2 runs (3 to 9 atoms): 15 to 34 s each on 8 vCPUs (AMD EPYC).", "ωB97M-V single point of a molecule in the DFT code, with a search for lower electronic states, 2 runs (3 to 9 atoms): 48 to 105 s each on 8 vCPUs (AMD EPYC)."]}